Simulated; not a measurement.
{"formula": "LiSrBiS3", "space_group": "P2_1/m", "property": "relaxed structure and formation energy", "method": {"name": "r²SCAN", "program": "dft", "known_error": "On compounds other than oxides and halides in our tests, it missed measured formation enthalpies by 0.06 eV per atom and volumes by 1.6% on average. Its competing phases and elements may have used any of our builds. Put on one zero, their energies agreed within 0.13 meV per atom in nine of ten, but about one magnetic run in fifty ended in another state."}, "notes": ["A learned potential took the relaxation's first steps, and DFT finished it. No distortion of lower symmetry was looked for, except any that an order of spins or orbitals brings, so the crystal may be unstable against one.", "The values with spin–orbit coupling rest on a further run, with no atom moved. All the others leave it out. In our tests on four compounds of Pb, formation energies lay 0.12 eV per atom below measured enthalpies on average without the coupling, and 0.03 below with it.", "The hull is built from a list of measured and predicted phases of these elements, in the same method. Most of those were relaxed by a learned potential and then loosely by DFT, which in a few left the potential's cell as it was.", "Without spin–orbit coupling, which lowers free atoms of Tl, Pb, Bi and Po, the cohesive energy is too high.", "A label such as S1 counts that element's sites, in the structure's order.", "Our list of phases has no other structure of this formula, so none was compared.", "Without spin–orbit coupling, the gap in r²SCAN of a compound of Pb, Bi or Po can be far wider than the real one, as it is in PbTe and Bi₂Te₃.", "With spin–orbit coupling a gap in r²SCAN is usually too narrow, so it needn't be nearer the real one than the gap without."], "structure": {"cell": {"a": 8.477, "b": 4.042, "c": 8.686, "beta": 103.11}, "sites": [["Li", "2e", 0.087, 0.25, 0.0884], ["Sr", "2e", 0.187, 0.25, 0.7351], ["Bi", "2e", 0.6688, 0.25, 0.6674], ["S", "2e", 0.1082, 0.25, 0.37], ["S", "2e", 0.5683, 0.25, 0.3308], ["S", "2e", 0.7994, 0.25, 0.9937]], "relaxed_in": "r²SCAN", "before_relaxation": {"source": "a calculated one from the Alexandria database", "space_group": "P2_1/m", "cell": {"a": 8.542, "b": 4.057, "c": 8.711, "beta": 103.05}, "sites": [["Li", "2e", 0.087, 0.25, 0.0889], ["Sr", "2e", 0.1876, 0.25, 0.7357], ["Bi", "2e", 0.6687, 0.25, 0.6668], ["S", "2e", 0.1088, 0.25, 0.3712], ["S", "2e", 0.5682, 0.25, 0.3306], ["S", "2e", 0.7996, 0.25, 0.9949]]}}, "values": {"formation_energy_eV_per_atom": -1.354, "energy_above_hull_meV_per_atom": 34, "cohesive_energy_eV_per_atom": 3.77, "band_gap_eV": 2.21, "gap_is_direct": false, "least_direct_gap_eV": 2.26, "density_g_per_cm3": 4.58, "volume_Å3_per_atom": 24.16, "magnetic_order": "none", "formation_energy_with_spin_orbit_eV_per_atom": -1.293, "band_gap_with_spin_orbit_eV": 1.56, "least_direct_gap_with_spin_orbit_eV": 1.6, "dimensions_of_bonding": 3, "is_polar": false, "nearest_neighbours_Å": {"Li–S": 2.39, "Bi–S": 2.8, "Sr–S": 3.04}, "neighbours": {"Li": "4 S (1 at 2.39, 1 at 2.41 and 2 at 2.42 Å) [LiS₄ tetrahedron, angles 101 to 114°]", "Sr": "7 S (2 at 3.04, 3 at 3.09 and 2 at 3.18 Å)", "Bi": "6 S (1 at 2.80, 2 at 2.84 and 3 at 2.85 Å) [BiS₆ octahedron, angles 86 to 96°]", "S1": "1 Li at 2.41 Å, 2 Bi at 2.84 Å and 3 Sr (1 at 3.09 and 2 at 3.18 Å)", "S2": "3 Bi at 2.85 Å and 2 Sr at 3.04 Å", "S3": "3 Li (1 at 2.39 and 2 at 2.42 Å), 1 Bi at 2.80 Å and 2 Sr at 3.09 Å"}, "shortest_distances_of_other_pairs_Å": {"Li–Li": 2.76, "Li–Bi": 3.3, "Li–Sr": 3.36}, "lowest_mixture_of_other_formulas": [{"formula": "Sr4Bi6S13", "space_group": "P2_1/m", "share_of_atoms": 0.639, "formation_energy_eV_per_atom": -1.153, "structure_is_by_analogy": true}, {"formula": "Li2S", "space_group": "Fm-3m", "share_of_atoms": 0.25, "formation_energy_eV_per_atom": -1.511, "structure_is_from": "the Materials Project"}, {"formula": "SrS", "space_group": "Fm-3m", "share_of_atoms": 0.111, "formation_energy_eV_per_atom": -2.464, "structure_is_from": "the Materials Project"}], "energy_above_that_mixture_meV_per_atom": 34}, "notes_on_the_results": {"notes": ["Through its 4 S, Li shares edges with 2 Li, 3 Sr and 2 Bi, and corners with 2 Li (Li–S–Li 114°), 3 Sr and 1 Bi. Through its 7 S, Sr shares faces with 2 Sr, edges with 3 Li, 2 Sr and 4 Bi, and corners with 3 Li and 6 Bi. Through its 6 S, Bi shares edges with 2 Li, 4 Sr and 4 Bi, and corners with 1 Li and 6 Sr.", "The formation energy is relative to bcc Li, fcc Sr (ferromagnetic in r²SCAN, unlike the real metal; the moments lower that metal by about 8 meV per Sr atom), rhombohedral Bi and orthorhombic S₈.", "No moments survive from a start with parallel spins.", "The band gap is indirect, from a point near k = (0.46, 0, 0.12) to the zone-boundary point k = (0.5, 0, −0.5). At their nearest, the two edges' k-points lie 0.29 Å⁻¹ apart. The least direct gap lies at a point near k = (0.53, 0, −0.2). Here k is in the reciprocal axes of the conventional cell."]}, "run_times": {"relaxation_and_ground_state": ["The learned potential PET-MAD, first guess at the structure, which DFT may not use (12 atoms): 16 s on 4 vCPUs (Intel Xeon).", "r²SCAN single point, 3 runs (12 atoms): from 9 s (24 k-points) to 29 s (144 k-points) on 4 vCPUs (Intel Xeon), summing to 56 s.", "r²SCAN relaxation (12 atoms, 36 k-points, 5 steps): 22 s on 4 vCPUs (Intel Xeon).", "r²SCAN single point with band energies (12 atoms, 36 k-points, bands at 93 k-points): 10 s on 16 vCPUs (Intel Xeon).", "r²SCAN single point with band energies, 3 runs (12 atoms, 36 k-points): from 14 s (bands at 11 k-points) to 20 s (bands at 37 k-points) on 4 vCPUs (Intel Xeon), summing to 54 s.", "r²SCAN+SOC single point with band energies, 2 runs (12 atoms, 24 k-points): 7 s (bands at 16 k-points) and 13 s (with a search for the band edges over many further k-points) on 16 vCPUs (Intel Xeon).", "Together these used 18 vCPU-minutes."]}}